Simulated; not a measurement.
{"formula": "GdErAg2S4", "space_group": "Cmm2", "property": "magnetic ground state among collinear orders", "method": {"name": "r²SCAN", "program": "our DFT code", "known_error": "On compounds whose moments are Gd's in our tests, it told rightly whether a magnet has a net moment or is an antiferromagnet in 74 of 88, and gave a net moment to 14 of the 68 antiferromagnets. Its competing phases and elements may have used any of our builds. Put on one zero, their energies agreed within 0.13 meV per atom in nine of ten, but about one magnetic run in fifty ended in another state."}, "notes": ["The moments are spins alone, and a site's is that within a sphere whose radius is about 0.4 of its atom's shortest bond.", "Er is calculated as trivalent, with its 4f electrons held in the core, so their moment and levels are left out. Its PAW file is pslibrary's, regenerated with an added f projector that was set by agreement with VASP.", "The gap in r²SCAN is typically 20 to 30% too narrow, by our tests."], "caution": "Some of these results are doubtful; see the notes after them.", "structure": {"cell": {"a": 9.242, "b": 9.257, "c": 4.091}, "sites": [["Ag", "4c", 0.25, 0.25, 0], ["Gd", "2a", 0, 0, 0.2313], ["Er", "2b", 0, 0.5, 0.7682], ["S", "4d", 0.2041, 0, 0.7327], ["S", "4e", 0, 0.3028, 0.2641]], "relaxed_in": "r²SCAN", "starting_structure": "a calculated one from the Open Quantum Materials Database"}, "values": {"magnetic_order_without_the_4f_moments_of_Er": "antiferromagnetic", "kind_of_order_is_decided_in_this_method": true, "net_moment_without_the_4f_moments_of_Er_μB_per_formula_unit": 0.0, "site_moments_without_the_4f_moments_of_Er_μB": {"Gd": [6.96, -6.96]}, "list_of_orders": [{"order": "the ground state's order (spins opposed in all of the Gd–Gd pairs at 4.09 Å and all at 6.54 Å)", "energy_meV_per_magnetic_atom": -1.2}, {"order": "spins opposed in all of the Gd–Gd pairs at 4.09 Å and half at 6.54 Å", "energy_meV_per_magnetic_atom": -1.2}, {"order": "spins opposed in all of the Gd–Gd pairs at 4.09 Å and none at 6.54 Å", "energy_meV_per_magnetic_atom": -1.0}, {"order": "spins opposed in none of the Gd–Gd pairs at 4.09 Å and half at 6.54 Å", "energy_meV_per_magnetic_atom": -0.2}, {"order": "parallel spins", "energy_meV_per_magnetic_atom": 0}]}, "ground_state": {"method": "r²SCAN", "program": "our DFT code", "energy_above_hull_meV_per_atom": 1}, "notes_on_the_results": {"notes": ["By their coarse meshes of k-points, the list's energies can be several meV off.", "Spins are opposed in all of the Gd–Gd pairs at 4.09 Å.", "This is the lowest state found from six collinear starts. The list's distances and energies, per Gd, are from rougher runs with fewer k-points, on the structure relaxed from parallel spins. With the full k-points, and relaxed only where that promised a gain, this state lies 1.2 meV per Gd below parallel spins. Relaxing this order promised next to no gain, so its structure is the one to which the parallel start relaxed. The list leaves out further states, from −0.1 up."]}}